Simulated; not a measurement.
{"formula": "ZrMoO5", "space_group": "C2/c", "property": "Seebeck coefficient against doping and temperature", "of": {"carriers": "holes"}, "method": {"name": "Boltzmann equation at a constant relaxation time, on r²SCAN's bands with spin–orbit coupling", "program": "The DFT code and BoltzTraP2 26.3.1", "known_error": "In our only tests with gaps over 1 eV in r²SCAN, on three oxides and TiCoSb, whose gaps reach 2.2 eV, it fell short of all 14 measured coefficients, typically by a third."}, "notes": ["BoltzTraP2 interpolated the bands from 521 k-points that symmetry leaves distinct, and misses further points near the edges by about 1 meV.", "Each mass is that of one parabolic band with as many holes and the same conductivity or Seebeck coefficient.", "While one sign of carrier conducts, the coefficient depends on how the relaxation time changes with energy, and not on its length. The second set of values has scattering in proportion to the density of states, which in doped crystals missed measurements by more, nearly always falling short, and sometimes had the wrong sign.", "The highest power factor is sought among the dopings of 10¹⁷ to 10²¹ per cm³ that give the coefficient the carriers' own sign, and leave the Fermi level within 0.5 eV of the gap.", "Doping only moves the Fermi level in the static crystal's bands, which is crude at 10²¹ per cm³. Phonon drag and polarons are left out, and whether the crystal can be so doped or so heated isn't calculated.", "The remaining notes are on the crystal's structure and ground state.", "The gap in r²SCAN is typically 20 to 30% too narrow, by our tests."], "caution": "Some of these results are doubtful; see the notes after them.", "structure": {"cell": {"a": 8.261, "b": 8.178, "c": 7.812, "beta": 119.01}, "sites": [["Zr", "4a", 0, 0, 0], ["Mo", "4e", 0, 0.385, 0.25], ["O", "4e", 0, 0.9515, 0.25], ["O", "8f", -0.0128, 0.2568, 0.062], ["O", "8f", 0.2016, 0.5059, 0.3435]], "relaxed_in": "r²SCAN", "starting_structure": "a calculated one from the Alexandria database"}, "values": {"net_doping_per_cm3": [1e+18, 1e+19, 1e+20, 1e+21], "seebeck_coefficient_microvolt_per_K": {"300 K": [690, 492, 293, 84], "600 K": [726, 527, 328, 118], "900 K": [742, 544, 344, 135]}, "seebeck_coefficient_with_scattering_by_density_of_states_microvolt_per_K": {"300 K": [713, 515, 320, 122], "600 K": [764, 566, 366, 154], "900 K": [775, 576, 376, 162]}, "seebeck_coefficient_by_axis_microvolt_per_K": {"best conducting": {"300 K": [690, 492, 293, 84], "600 K": [726, 527, 328, 118], "900 K": [742, 544, 344, 135]}, "second": {"300 K": [595, 397, 196, -12], "600 K": [640, 442, 242, 42], "900 K": [699, 502, 306, 160]}, "third": {"300 K": [600, 401, 201, -9], "600 K": [646, 448, 249, 59], "900 K": [720, 522, 327, 192]}}, "conductivity_over_relaxation_time_1e18_per_ohm_m_s": {"300 K": [0.042, 0.42, 4.2, 41], "600 K": [0.041, 0.41, 4.1, 41], "900 K": [0.04, 0.4, 4.0, 39]}, "conductivity_over_relaxation_time_by_axis_1e18_per_ohm_m_s": {"best conducting": {"300 K": [0.13, 1.3, 13, 120], "600 K": [0.12, 1.2, 12, 120], "900 K": [0.12, 1.2, 12, 120]}, "second": {"300 K": [0.0003, 0.0029, 0.026, 0.08], "600 K": [0.00014, 0.0014, 0.013, 0.064], "900 K": [9.7e-05, 0.00097, 0.0093, 0.063]}, "third": {"300 K": [0.00018, 0.0017, 0.016, 0.05], "600 K": [8.6e-05, 0.00085, 0.008, 0.042], "900 K": [6.3e-05, 0.00063, 0.0061, 0.045]}}, "fermi_level_below_the_valence_band_top_eV": {"300 K": [-0.15, -0.09, -0.03, 0.07], "600 K": [-0.34, -0.22, -0.1, 0.06], "900 K": [-0.53, -0.36, -0.17, 0.05]}, "conductivity_mass_in_electron_masses": {"300 K": [0.67, 0.67, 0.67, 0.68], "600 K": [0.68, 0.68, 0.68, 0.69], "900 K": [0.7, 0.7, 0.7, 0.72]}, "seebeck_mass_in_electron_masses": {"300 K": [4.6, 4.6, 4.5, 2.9], "600 K": [3.0, 3.0, 2.9, 2.2], "900 K": [2.3, 2.3, 2.2, 1.8]}, "highest_power_factor_over_relaxation_time_1e10_W_per_m_K2_s": {"300 K": 48, "600 K": 70, "900 K": 81}, "doping_at_that_power_factor_per_cm3": {"300 K": 3e+20, "600 K": 5e+20, "900 K": 6e+20}, "seebeck_coefficient_at_that_power_factor_microvolt_per_K": {"300 K": 184, "600 K": 187, "900 K": 190}, "gap_of_these_bands_eV": 2.49}, "ground_state": {"method": "r²SCAN", "program": "dft", "energy_above_hull_meV_per_atom": 88, "magnetic_order": "none"}, "notes_on_the_results": {"notes": ["The bands have a gap of 2.49 eV, against a gap of 2.49 eV without spin–orbit coupling.", "Within 0.3 eV of their top, the valence bands have maxima at the zone-boundary point k = (0, 1, 0) (one valley). Here k is in the reciprocal axes of the conventional cell. Valleys with a barrier of under 15 meV between them count as one.", "The values without an axis are for grains of all orientations side by side. In so low a symmetry the axes are the conductivity's principal ones, which are found anew at each doping and temperature. It can conduct under 5% as well along the second and along the third as it does at best, so the coefficient there is of little use."]}, "run_times": {"this_property": ["r²SCAN+SOC single point with band energies, 3 runs (14 atoms, 45 k-points): from 14 s (bands at 54 k-points) to 54 s (bands at 262 k-points) on 16 vCPUs (AMD EPYC), summing to 1.8 min.", "BoltzTraP2, band interpolation and Boltzmann transport (14 atoms, 9 bands, 521 irreducible k-points): 5 s on 4 vCPUs (AMD EPYC).", "BoltzTraP2, band interpolation and search for valleys (14 atoms, 9 bands, 521 irreducible k-points): 3 s on 4 vCPUs (AMD EPYC).", "Together these used 30 vCPU-minutes."]}}